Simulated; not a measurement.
{"formula": "KNaPbF6", "space_group": "P-31c", "property": "effective masses", "method": {"name": "r²SCAN without spin–orbit coupling or phonons, as the bare bands' conductivity masses, averaged over each edge's carriers at 300 K", "program": "The DFT code and BoltzTraP2 26.3.1", "known_error": "We have no test on bands as narrow as its holes', whose masses depend strongly on the functional, and whose real carriers often hop as small polarons, while in our tests the electrons' masses of 12 semiconductors were 8% off HSE06's."}, "notes": ["A carrier's mass is the harmonic mean over directions.", "The distance to the next band is the least at one k-point, among the states within 0.1 eV of the edge.", "A density-of-states mass gives the effective density of states at 300 K, and can lie under the conductivity mass where a band isn't parabolic.", "Values are capped at 50 mₑ. A heavier mass is only rough, and the interpolation's noise can make it far too light.", "The remaining notes are on the crystal's structure and ground state.", "The gap of a halide in r²SCAN is typically 25 to 35% too narrow, by our tests."], "caution": "Some of these results are doubtful; see the notes after them.", "structure": {"cell": {"a": 5.865, "c": 10.874}, "sites": [["K", "2b", 0, 0, 0], ["Na", "2c", "1/3", "2/3", 0.25], ["Pb", "2d", "2/3", "1/3", 0.25], ["F", "12i", 0.0282, 0.3814, 0.6447]], "relaxed_in": "r²SCAN", "starting_structure": "a calculated one from the Alexandria database"}, "values": {"electron_mass_mₑ": 1.3, "electron_masses_by_direction_mₑ": {"in the ab plane": 1.2, "along c": 1.4}, "electron_density_of_states_mass_mₑ": 1.2, "effective_density_of_conduction_states_at_300_K_per_cm3": 3.5e+19, "conduction_bottom_at": "Γ", "distance_to_the_next_conduction_band_eV": 0.2, "hole_mass_mₑ": 48, "hole_masses_by_direction_mₑ": {"in the ab plane": "over 50", "along c": 32}, "hole_density_of_states_mass_mₑ": 38, "effective_density_of_valence_states_at_300_K_per_cm3": 5.9e+21, "valence_top_at": "M", "distance_to_the_next_valence_band_eV": 0.0}, "ground_state": {"method": "r²SCAN", "program": "dft", "energy_above_hull_meV_per_atom": 18, "magnetic_order": "none"}, "notes_on_the_results": {"notes": ["Holes, whose edge lies at M: 63 mₑ in the ab plane and 32.1 along c, with a harmonic mean of 47.6. Their density-of-states mass, with all bands and valleys, is 38.1 mₑ. At the edge's own wavevector, the next band lies 0.05 eV lower. Among the states within 0.1 eV of the edge, that vertical distance falls to zero.", "HSE06 puts the valence top at Γ, so the holes' masses may differ from these.", "The interpolation failed our checks on a uniform k-mesh of 196 points, so these masses are from one of 600, with any finer points near the band edges.", "The remaining notes are on the crystal's structure and ground state.", "The crystal lies 18 meV per atom above another structure of this formula, one built by analogy with a form of KNaSnF₆, in space group Pna2_1."]}, "run_times": {"this_property": ["r²SCAN single point with band energies, 2 runs (18 atoms, 48 k-points): 22 s (bands at 28 k-points) and 23 s (bands at 29 k-points) on 4 vCPUs (Intel Xeon).", "r²SCAN single point with band energies, 9 runs (18 atoms, 48 k-points): from 6 s (bands at 72 k-points) to 35 s (bands at 320 k-points) on 16 vCPUs, summing to 2.9 min.", "BoltzTraP2, band interpolation and Boltzmann transport, 2 runs (18 atoms, 22 bands): 7 s (95 irreducible k-points) and 97 s (385 irreducible k-points) on 4 vCPUs.", "Together these used 56 vCPU-minutes."]}}